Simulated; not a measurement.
{"formula": "Fe3Co", "space_group": "P4/mmm", "property": "surface energy and work function", "of": {"face": "(1 1 0)", "termination": "half a plane of FeCo, with 2 Fe at 1.42 Å beneath it as cut"}, "method": {"name": "r²SCAN on a slab", "program": "dft", "known_error": "In our r²SCAN tests on four faces of Fe and Ni, work functions were 0.25 to 1.0 eV too low, and Fe's mean surface energy matched measurement; other magnets' are untested."}, "notes": ["The slab was started in the crystal's magnetic order, and no other was tried at the face.", "The surface stress is rough: in our test on one face of a metal, it went from 0.8 to 1.9 N/m with the mesh and the thickness.", "The moments are sizes, for each element's outermost atoms, however deep those lie. Each is within a sphere whose radius is about 0.4 of its atom's shortest bond, so a change in that bond at the face changes the value by that alone.", "The cut leaves half of one plane on each side, and a face that ends in a whole plane can have very different values.", "The cut breaks 43.4 Fe–Co (2.46 to 2.84 Å) and 37.2 Fe–Fe (2.46 to 2.84 Å) bonds per nm², for the two new faces together.", "The slab is bare and stoichiometric. A learned potential (PET-OMat) chose its cut and starting positions, from which r²SCAN relaxed it. A reconstruction may have been missed, and no other thickness was tried.", "The remaining notes are on the crystal's structure and ground state.", "r²SCAN puts the magnetic metals Cr, Fe and Co too low in energy beside many of their compounds, so one that has been made can seem unstable, most of all where that element is among its competing phases.", "r²SCAN can give a metal moments that are too large, or that the real one lacks, and can choose the wrong order."], "values": {"surface_energy_J_per_m2": 2.83, "work_function_eV": 3.92, "tensile_surface_stress_averaged_over_directions_N_per_m": 2.2, "outer_atoms_move_out_from_slab_middle_A": {"Fe": -0.02, "Co": -0.1}, "moment_within_spheres_of_topmost_atoms_μB": {"Fe": 3.07, "Co": 2.04}, "their_moment_within_spheres_in_the_crystal_μB": {"Fe": 2.69, "Co": 1.92}}, "structure": {"cell": {"a": 4.022, "c": 2.834}, "sites": [["Fe", "1a", 0, 0, 0], ["Fe", "2e", 0, 0.5, 0.5], ["Co", "1c", 0.5, 0.5, 0]], "relaxed_in": "r²SCAN", "starting_structure": "a calculated one from the Materials Project", "slab": {"atoms": 32, "thickness_A": 11.4, "surface_cell": {"a": 2.83, "b": 11.37, "gamma": 90.0}}}, "ground_state": {"method": "r²SCAN", "program": "dft", "energy_above_hull_meV_per_atom": 5, "magnetic_order": "ferromagnetic"}, "notes_on_the_results": {"notes": ["Another cut of this face gives 2.79 J/m², as the mean of its two sides."]}, "run_times": {"this_property": ["The learned potential PET-OMat, first guess at the structure, which DFT may not use (4 atoms): 7 s on 4 vCPUs (Intel Xeon).", "The learned potential PET-OMat, screening and relaxations of candidate slabs, 3 runs (at most 96 atoms): from 22 s (1 face) to 82 s (13 faces) on 16 vCPUs, summing to 2.2 min.", "r²SCAN relaxation in a fixed cell (12 atoms, 117 k-points, spin-polarised, cell with vacuum, 5 steps): 1.7 min on 4 vCPUs (Intel Xeon Platinum 8259CL).", "r²SCAN relaxation in a fixed cell, 3 runs (spin-polarised, cell with vacuum): from 25 s (16 atoms, 81 k-points, 4 steps) to 2.6 min (32 atoms, 52 k-points, 5 steps) on 16 vCPUs (AMD EPYC), summing to 3.9 min.", "r²SCAN single point, 4 runs (spin-polarised): from 25 s (4 atoms, 4,508 k-points) to 2.0 min (12 atoms, 280 k-points, cell with vacuum) on 4 vCPUs, summing to 4.0 min.", "r²SCAN single point, 4 runs (spin-polarised): from 42 s (16 atoms, 196 k-points, cell with vacuum) to 3.0 min (32 atoms, 100 k-points, cell with vacuum) on 16 vCPUs (AMD EPYC), summing to 5.5 min.", "Together these used 3.5 vCPU-hours.", "These runs were for 4 cuts of its faces together."]}}